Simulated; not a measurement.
{"material": "amorphous In₆₇Ga₃₃ oxide", "nominal_atomic_percent": {"Ga": 13.2, "In": 26.8, "O": 60.0}, "how_its_cells_were_made": "The learned potential PET-MAD-S 1.6 cooled 6 melts of about 100 atoms (starting temperature 3300 to 3800 K) at 72 to 250 K/ps, with its pressure corrected to DFT's, to 45% of their starting temperature, and then to 300 K in a few ps. VASP, in r²SCAN+rVV10 without spin, then relaxed each glass's atoms and volume at 0 K. Springs kept the hot anions from pairing. So fast a quench leaves more disorder than a real glass has, and the composition may really crystallise or unmix.", "cell": "Number 6 of 6. One cell's values scatter about the glass's.", "atoms_in_the_cell": {"Ga": 13, "In": 27, "O": 60}, "structure": {"method": "A learned potential's quench, last relaxed in r²SCAN+rVV10 by our DFT code.", "cubic_cell_side_angstrom": 10.991, "positions_angstrom": {"Ga": [[10.34, 5.21, 9.17], [4.67, 6.45, 0.86], [9.74, 2.3, 4.8], [9.74, 5.32, 3.72], [6.25, 3.84, 0.55], [7.55, 5.58, 7.52], [7.21, 6.96, 2.61], [10.27, 6.96, 0.82], [6.98, 4.48, 4.5], [8.26, 10.14, 2.84], [0.72, 2.05, 9.82], [8.26, 10.97, 7.11], [7.2, 2.62, 6.64]], "In": [[8.78, 9.83, 10.27], [3.51, 4.3, 9.82], [2.56, 2.2, 6.87], [2.45, 10.52, 8.86], [4.44, 3.32, 3.63], [1.57, 7.32, 8.98], [0.58, 8.63, 3.48], [2.77, 0.39, 3.52], [7.66, 2.16, 2.54], [6.16, 8.08, 6.68], [4.97, 9.08, 9.76], [0.85, 5.8, 6.04], [5.45, 1.75, 8.81], [2.15, 9.34, 1.0], [3.74, 6.48, 3.96], [0.65, 10.81, 6.45], [6.01, 0.36, 5.05], [3.53, 1.29, 0.46], [8.72, 2.34, 9.68], [10.71, 0.97, 1.72], [4.02, 5.26, 6.84], [3.25, 9.02, 6.05], [7.59, 6.92, 10.29], [1.4, 4.56, 1.34], [9.2, 8.38, 5.63], [4.92, 9.08, 2.77], [1.46, 3.26, 4.21]], "O": [[2.7, 6.81, 5.82], [1.12, 1.28, 8.19], [7.98, 6.07, 4.01], [8.48, 5.42, 9.12], [3.16, 2.07, 4.83], [10.45, 3.39, 9.08], [5.09, 4.93, 4.91], [2.98, 0.13, 6.88], [9.83, 9.96, 6.9], [4.91, 2.84, 10.68], [7.03, 8.75, 9.53], [2.2, 4.16, 6.21], [0.09, 6.27, 7.88], [5.79, 6.11, 7.64], [6.29, 0.96, 7.05], [10.72, 4.29, 4.95], [3.19, 5.48, 0.55], [3.45, 2.07, 2.31], [10.28, 1.37, 10.73], [2.0, 3.11, 10.66], [8.3, 0.35, 8.94], [1.62, 9.75, 4.9], [5.12, 8.19, 0.6], [9.37, 1.15, 3.32], [6.28, 2.55, 4.87], [8.73, 1.63, 6.24], [3.01, 5.86, 8.6], [1.13, 10.65, 2.45], [8.36, 6.62, 1.22], [2.93, 8.09, 2.8], [10.71, 5.64, 2.19], [4.07, 3.18, 8.01], [4.59, 8.9, 7.73], [6.98, 8.75, 2.83], [6.15, 3.72, 2.42], [0.41, 8.26, 1.45], [10.68, 7.03, 4.75], [3.82, 10.48, 1.63], [4.34, 10.39, 4.43], [2.69, 4.73, 3.24], [8.94, 10.57, 1.19], [0.46, 1.64, 5.29], [4.45, 0.19, 9.73], [9.6, 7.94, 10.27], [7.75, 4.35, 6.23], [4.93, 7.97, 4.99], [1.8, 0.33, 10.7], [6.81, 0.34, 3.09], [5.96, 5.5, 10.81], [8.62, 3.61, 3.78], [0.61, 2.84, 2.32], [7.1, 3.01, 8.52], [7.74, 2.78, 0.49], [5.41, 6.44, 2.56], [0.37, 5.88, 10.6], [2.74, 8.67, 10.1], [9.56, 9.3, 3.83], [7.32, 9.8, 5.93], [8.07, 7.24, 6.85], [1.52, 9.02, 7.67]]}}, "density": {"method": "The volume that VASP's r²SCAN+rVV10 gave after the learned potential's quench.", "known_error": "It was 4% from the measured density (root mean square) in 45 oxide glasses and dense films.", "g_per_cm3": 6.21}, "thermal_conductivity": {"method": "Calculated by the harmonic theory of Allen and Feldman, in r²SCAN+rVV10 without spin, by our plane-wave PAW DFT code. That relaxed the cell's atoms again at its volume, to 0.003 eV/Å, and found its force constants by perturbation theory, at 500 eV and Γ. They were interpolated to 4×4×4 wavevectors, with the long-ranged forces of the Born charges. A mode's diffusivity sums its couplings to the others by the heat flux, and we gave that sum's delta function a Gaussian's standard deviation of 0.99 meV, which is four spacings of the lower half of the modes. The modes have Bose–Einstein statistics, and the structure is frozen at every temperature. Anharmonicity, the long free paths of sound waves, any electrons' heat and a film's interfaces are left out.", "known_error": "It usually reads low, and it failed its check on films. For about 55 bulk oxide glasses at room temperature, it gave a median 0.8 of the measured value, and 0.65 to 1.1 for eight in ten. About a quarter of those were measured as diffusivities, which we multiplied by our own heat capacities. For 19 oxide and nitride films the median was 0.8 too, but that range was 0.5 to 1.6, and it predicted the changes between one laboratory's films no better than assuming none. In–Zn and In–Ga–Zn oxides read 0.45 to 0.75, and no oxide of Hf or Zr could be checked. Other temperatures are nearly unchecked, and the cold values can be much lower still, as Si₃N₄'s was at 100 K.", "at_300_k_w_per_m_k": 0.754, "along_x_y_and_z_at_300_k_w_per_m_k": [0.738, 0.756, 0.767], "by_temperature_w_per_m_k": {"100 K": 0.437, "150 K": 0.567, "200 K": 0.654, "250 K": 0.713, "300 K": 0.754, "400 K": 0.803, "500 K": 0.829, "600 K": 0.845}}, "dielectric_response": {"method": "Perturbation theory in r²SCAN+rVV10 by our DFT code, on a shifted 2×2×2 mesh, with the ions' part from the harmonic modes at Γ. One soft mode can dominate that part in a cell.", "known_error": "These weren't themselves checked against measurements. In 356 oxide cells both constants were a median 2% above those of a method in VASP, whose static constant erred by about 25% against measured oxides. That one was 1.6 to 1.8 times too high for five of nine films with much La or Zr, and only 0.4 to 0.6 of the four highest measured constants, those of Nb₂O₅, SrTa₂O₆, LaLuO₃ and a bismuth borate.", "electronic_dielectric_constant": 4.14, "static_dielectric_constant": 14.5, "mean_born_charges_e": {"Ga": 2.99, "In": 3.21, "O": -2.09}}, "notes_on_the_results": {"remarks": ["1 of the 6 melts showed Bragg peaks at first, and ended amorphous only when cooled again, faster."]}, "run_times": ["r²SCAN+rVV10 relaxation, perturbation theory with a field and Allen–Feldman sums in our DFT code (100 atoms): 699 s on 16 vCPUs (AMD EPYC)."]}